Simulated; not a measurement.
{"formula": "CaY2S4", "space_group": "Fd-3m", "property": "phonon spectrum", "method": {"name": "harmonic phonons by finite displacements in r²SCAN+rVV10", "program": "The DFT code for the forces and phonopy 4.13 for the interpolation, with our own scripts for the force constants and sums", "known_error": "In our tests of r²SCAN on insulators without moments, the highest optical frequency at Γ, without any longitudinal shift, was typically 1.3% from the measured one (91 crystals) and the entropy at 298 K 1.2% (62), with nine in ten within about 6 and 4%, but one soft polar mode was 30% too low."}, "notes": ["The force constants are from frozen waves at 3 distinct wavevectors, on a superlattice that is at least 16 Å across.", "The LO–TO splitting is from Born charges and ε∞ found by perturbation theory with r²SCAN.", "The optical frequencies at Γ are without the shift of the longitudinal modes.", "The sums over the modes are given whether or not the crystal survives to each temperature, and leave out anharmonicity and thermal expansion.", "An instability between the calculated wavevectors could be missed, as could a weak one to a uniform strain.", "The Debye temperature is that of a Debye spectrum with the same mean frequency, and can lie far from the usual one, which rests on the sound waves.", "The dispersion's lines are in the reciprocal axes of the conventional cell, and run from Γ up to the wave that doubles the primitive cell. A point with * is interpolated, which is least sure for the lowest branches, and can make a real mode imaginary. At ζ = 0 the longitudinal modes have their shift for that direction.", "The remaining notes are on the crystal's structure and ground state.", "The gap in r²SCAN+rVV10 is typically 20 to 30% too narrow, by our tests."], "caution": "The crystal's structure or ground state is in some doubt; see the notes after the results.", "structure": {"origin_choice": 2, "cell": {"a": 11.443}, "sites": [["Ca", "8a", 0.125, 0.125, 0.125], ["Y", "16d", 0.5, 0.5, 0.5], ["S", "32e", 0.2608, 0.2608, 0.2608]], "relaxed_in": "r²SCAN+rVV10", "starting_structure": "a calculated one from the Open Quantum Materials Database"}, "values": {"has_imaginary_modes": false, "highest_frequency_cm-1": 359, "optical_frequencies_at_gamma_cm-1": [63, 63, 63, 100, 100, 100, 114, 114, 146, 146, 146, 194, 194, 194, 198, 198, 198, 205, 205, 206, 206, 206, 221, 224, 224, 224, 237, 237, 257, 257, 257, 298, 298, 298, 306, 306, 306, 311, 329], "highest_longitudinal_frequency_at_gamma_cm-1": 359, "frequencies_at_zone_boundary_cm-1": {"L": [37, 37, 57, 70, 70, 98, 98, 107, 113, 113, 131, 138, 164, 164, 165, 190, 190, 199, 199, 200, 201, 201, 201, 214, 216, 216, 217, 217, 235, 235, 255, 257, 257, 273, 297, 297, 302, 302, 307, 319, 334, 350], "X": [42, 42, 70, 70, 95, 95, 110, 110, 112, 112, 146, 146, 148, 148, 180, 180, 188, 188, 197, 197, 199, 199, 210, 210, 219, 219, 221, 221, 226, 226, 269, 269, 272, 272, 297, 297, 300, 300, 309, 309, 338, 338]}, "dispersion_cm-1": {"(ζ, 0, 0)": {"ζ = 0": [0, 0, 0, 63, 63, 63, 100, 100, 100, 115, 115, 146, 146, 146, 194, 194, 194, 198, 198, 205, 205, 206, 206, 206, 221, 224, 224, 224, 237, 237, 254, 257, 257, 257, 298, 298, 306, 306, 306, 311, 329, 359], "ζ = 1/2*": [38, 38, 62, 62, 70, 74, 102, 109, 111, 111, 115, 140, 140, 161, 192, 192, 196, 199, 203, 203, 203, 204, 211, 211, 212, 213, 213, 215, 231, 235, 260, 262, 264, 264, 298, 298, 304, 304, 305, 320, 328, 351], "ζ = 1": [42, 42, 70, 70, 95, 95, 110, 110, 112, 112, 146, 146, 148, 148, 180, 180, 188, 188, 197, 197, 199, 199, 210, 210, 219, 219, 221, 221, 226, 226, 269, 269, 272, 272, 297, 297, 300, 300, 309, 309, 338, 338]}, "(ζ, ζ, 0)": {"ζ = 0": [0, 0, 0, 63, 63, 63, 100, 100, 100, 115, 115, 146, 146, 146, 194, 194, 194, 198, 198, 205, 205, 206, 206, 206, 221, 224, 224, 224, 237, 237, 254, 257, 257, 257, 298, 298, 306, 306, 306, 311, 329, 359], "ζ = 1/2*": [33, 57, 67, 67, 69, 95, 97, 106, 106, 116, 126, 136, 157, 173, 177, 186, 186, 196, 197, 200, 201, 204, 208, 211, 215, 216, 218, 219, 231, 232, 259, 261, 264, 269, 297, 298, 300, 302, 308, 324, 328, 348], "ζ = 1": [42, 42, 70, 70, 95, 95, 110, 110, 112, 112, 146, 146, 148, 148, 180, 180, 188, 188, 197, 197, 199, 199, 210, 210, 219, 219, 221, 221, 226, 226, 269, 269, 272, 272, 297, 297, 300, 300, 309, 309, 338, 338]}, "(ζ, ζ, ζ)": {"ζ = 0": [0, 0, 0, 63, 63, 63, 100, 100, 100, 115, 115, 146, 146, 146, 194, 194, 194, 198, 198, 205, 205, 206, 206, 206, 221, 224, 224, 224, 237, 237, 254, 257, 257, 257, 298, 298, 306, 306, 306, 311, 329, 359], "ζ = 1/4*": [25, 25, 60, 69, 69, 69, 103, 103, 107, 107, 116, 139, 155, 155, 193, 193, 196, 196, 201, 201, 203, 203, 204, 213, 213, 217, 217, 220, 235, 235, 256, 258, 258, 266, 298, 298, 304, 304, 307, 316, 331, 355], "ζ = 1/2": [37, 37, 57, 70, 70, 98, 98, 107, 113, 113, 131, 138, 164, 164, 165, 190, 190, 199, 199, 200, 201, 201, 201, 214, 216, 216, 217, 217, 235, 235, 255, 257, 257, 273, 297, 297, 302, 302, 307, 319, 334, 350]}}, "density_of_states": {"bin_width_cm-1": 20, "percent_of_modes": [0, 2, 3, 6, 5, 7, 4, 3, 5, 12, 18, 7, 2, 7, 6, 7, 4, 2]}, "mean_frequency_cm-1": 197, "mean_frequency_by_element_cm-1": {"Ca": 184, "Y": 145, "S": 225}, "debye_temperature_of_the_mean_frequency_K": 377, "widest_gap_cm-1": 24, "branch_groups": [{"branches": 30, "range_cm-1": [0, 237], "kinetic_energy_percent": {"S": 48, "Y": 36, "Ca": 15}}, {"branches": 4, "range_cm-1": [254, 273], "kinetic_energy_percent": {"S": 81, "Y": 17}}, {"branches": 8, "range_cm-1": [297, 359], "kinetic_energy_percent": {"S": 78, "Ca": 16}}], "zero_point_energy_meV_per_atom": 36.6, "vibrational_free_energy_meV_per_atom": {"50 K": 36, "100 K": 33, "200 K": 17, "298 K": -10, "600 K": -134, "1000 K": -357}, "vibrational_entropy_J_per_K_mol_atoms": {"50 K": 2.9, "100 K": 9.4, "200 K": 21.6, "298 K": 30.3, "600 K": 47.0, "1000 K": 59.6}, "isochoric_heat_capacity_J_per_K_mol_atoms": {"50 K": 5.5, "100 K": 13.6, "200 K": 20.8, "298 K": 22.9, "600 K": 24.4, "1000 K": 24.7}, "isochoric_specific_heat_at_298_K_J_per_g_K": 0.463, "mean_on_site_force_constant_N_per_m": {"Ca": 95, "Y": 138, "S": 106}, "rms_displacement_along_one_axis_at_298_K_Å": {"Ca": 0.114, "Y": 0.108, "S": 0.11}, "rms_displacement_along_one_axis_at_0_K_Å": {"Ca": 0.054, "Y": 0.043, "S": 0.054}}, "ground_state": {"method": "r²SCAN+rVV10", "program": "dft", "energy_above_hull_meV_per_atom": 63, "magnetic_order": "none"}, "notes_on_the_results": {"notes": ["The zone's boundary is listed only where a wave doubles the cell. The softest mode there has 57% of its kinetic energy on Y and 37% on S, and moves the atoms mostly across the wavevector.", "The remaining notes are on the crystal's structure and ground state.", "Another structure of this formula, one from the Materials Project in space group Pnma, lies 63 meV per atom below the crystal."]}, "run_times": {"this_property": ["r²SCAN+rVV10 single point (14 atoms, 4×4×4 k-mesh): 11 s on 4 vCPUs (Intel Xeon).", "r²SCAN+rVV10 single point, 14 runs: from 9 s (14 atoms, 4×4×4 k-mesh) to 36 s (28 atoms, 32 k-points) on 16 vCPUs (Intel Xeon), summing to 5.4 min.", "r²SCAN DFPT permittivity and Born charges with their ground state (14 atoms, 4×4×4 k-mesh, further k-points of its own for the field's response): 11 s on 16 vCPUs (Intel Xeon).", "phonopy, phonon spectrum and thermal properties from given force constants (14 atoms): 2 s on 4 vCPUs (AMD EPYC).", "phonopy, phonon density of states from given force constants (14 atoms): 2 s on 4 vCPUs (AMD EPYC).", "phonopy, phonon dispersion from given force constants (14 atoms): 1 s on 4 vCPUs (AMD EPYC).", "Together these used 90 vCPU-minutes."]}}